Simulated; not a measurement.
{"film": "amorphous InGaZnO₄", "defect": "one added H", "method": "Plane-wave PAW DFT in VASP 6.6.1, with the potentials In_d, Ga_d_GW, Zn, O and H, at 450 eV, in a periodic amorphous cell of about 72 metal atoms, made self-consistent at the one k-point (¼, ¼, ¼). Each run begins with a rough one in PBEsol, which in a charged cell gives a BRMIX warning, as it starts from neutral atoms. Every run is a single point at a structure that r²SCAN relaxed in our DFT code, in a cell that a learned potential had quenched. A defect's structure is a minimum from a search about one site. It needn't be the lowest there, nor its charge the stable one. The cell has one defect for about 100 O, and a uniform background cancels any charge. Its O are matched to the perfect film's by the least movement, which also names any vacant site, and a distance from the defect is from the nearest of that site and its H. The O K edge is the absorption of X-rays by one O's 1s electron, in the dipole approximation, as the mean of three polarisations. The cell is made self-consistent, without spin, with a whole 1s electron or half of one taken from that O and from the cell, in the meta-GGA r²SCAN or LAK. With that density held, the empty levels are found at four special k-points. A line's energy is its level, plus the cost in total energy of the whole hole in the same functional, plus one constant for each method, which puts crystalline ZnO's highest peak at 537.6 eV, the median of seven published spectra, which span 1.1 eV. Lines are Gaussians, 1 eV wide at half height, and there are no vibrations or excitations of a second electron. Everything is for 528 to 548 eV. The edge is where the cross-section first reaches 0.25 Mb, the mean energy is weighted by it, and a peak is a maximum that stands out by 3% of the highest. An initial-state shift is the depth of r²SCAN's 1s level with no hole, less the mean in the perfect cell. For that, the levels of the half of the atoms that lie furthest from the defect are aligned with the perfect cell's. The O is the hydroxyl's, or at a vacancy the one within 4 Å whose level the vacancy changes most, up or down. It's compared with the O at the same site of the perfect film. A film's spectrum would be the mean over all its O. The initial-state shifts aren't corrected for the charged defect's periodic images or background. In, Ga and Zn count as bonded to O within 2.65, 2.35 and 2.5 Å, and to H within 2.45, 2.2 and 2.25, and H to O within 1.3.", "film's_making": "The film is modelled by 8 cubic, periodic and stoichiometric cells of 168 atoms, with no surface and no hydrogen of their own. A learned potential cooled each from a melt, at 10 K/ps from 1,900 to 700 K, at no pressure. r²SCAN relaxed the cells to zero pressure, though a cube keeps a shear stress of about 1 GPa, and aged them: it put a vacancy (neutral, and +2) or a proton at each O, or a hydride beside each metal atom, relaxed, undid that and relaxed again, and kept any form that was over 0.04 eV lower with no O–O or metal–metal bond. A wider search can still find lower ones. A sputtered or ALD film isn't made so, and its structure may differ.", "known_errors": "At three sites in r²SCAN with a whole hole, a 3×3×3 mesh in place of the four k-points changed the cross-section by 1% on average, and moved the edge and peaks by at most 0.1 eV, though a faint peak can come or go. No larger cell was tried, and no second code has repeated a spectrum.", "lab_check": "Six measured peaks of crystalline β-Ga₂O₃, In₂O₃ and Mg(OH)₂ were compared with our nearest ones. On the scale that we had fixed beforehand, from the highest peaks of ZnO and MgO, r²SCAN's with a whole hole were 1.0 eV off on average, or 30% of the peaks' spacing, which misses our bar of 15%. That matched different peaks of MgO, so after seeing the spectra we set the scale here on ZnO alone. On it the miss is 0.5 eV (15%) with a whole hole in either functional, which is no fresh test. Half a hole does as well on the oxides, but gives no separate first peak in the hydroxide. The heights weren't checked, and we found no measured spectrum of a film like these or of a defect.", "series": "O K edges: added H atoms in amorphous InGaZnO₄", "cell": {"name": "cell 1, site 94", "atoms_with_no_defect": "In24 Ga24 Zn24 O96", "side_Å": 12.93, "film's_density_g/cm³": 5.84}, "charge": "+1", "hydrogen_is": "a hydroxyl", "atoms_within_4_Å_of_the_defect_or_described_below,_by_their_numbers_in_this_cell,_xyz_in_Å": "H 168: 0.00 0.00 0.00; O 76: 0.44 -0.74 0.59; O 167: -0.79 0.91 -0.78; Ga 29: -0.96 -1.77 1.16; In 2: 2.09 0.08 1.65; O 94: 2.03 1.20 -1.37; In 17: 0.42 0.88 -2.62; Ga 38: -0.92 2.69 -0.04; O 115: -2.59 -1.35 0.34; In 12: -2.91 0.60 -0.62; O 82: -0.34 2.60 1.72; O 88: -1.09 -1.12 2.96; O 163: 3.32 -0.97 0.36; In 18: -1.04 1.20 3.11; O 117: 1.02 0.91 3.31; O 128: 2.70 2.05 1.28; Zn 53: 2.65 -2.55 -0.59; O 132: -2.73 2.59 0.01; O 137: 0.02 -0.89 -3.66; O 85: 1.15 -3.36 -1.38; O 106: -0.73 -3.54 1.25; In 13: 2.23 3.09 -0.55; O 127: -0.51 2.80 -2.67; O 119: -3.00 0.93 2.44", "O": "atom 76", "is": "a hydroxyl's O", "neighbours_(and_how_many_O_each_metal_has)": "Ga at 1.84 Å (4 O), In at 2.12 Å (5 O); H at 1.042 Å", "from_the_defect_Å": 1.04, "in_the_perfect_film": "Ga at 1.79 Å (4 O), In at 2.05 Å (5 O), Zn at 2.09 Å (5 O)", "moved_from_there_Å": 0.6, "initial-state_shift_in_r²SCAN_eV": 0.7, "of_which_the_change_from_the_perfect_film_eV": 1.19, "absorption_in_the_perfect_film": {"cross-section_in_Mb_at_every_0.5_eV_from_528_eV": {"r²SCAN, whole hole": "0.00 0.00 0.00 0.00 0.01 0.05 0.12 0.25 0.47 0.66 0.73 0.87 0.94 0.84 0.79 0.73 0.61 0.50 0.45 0.47 0.53 0.58 0.62 0.64 0.63 0.68 0.72 0.67 0.53 0.44 0.42 0.39 0.36 0.35 0.36 0.39 0.40 0.37 0.35 0.37 0.37", "r²SCAN, half a hole": "0.00 0.00 0.00 0.01 0.03 0.08 0.15 0.25 0.42 0.56 0.63 0.82 1.02 1.04 0.99 0.88 0.71 0.57 0.53 0.56 0.60 0.65 0.68 0.69 0.75 0.85 0.92 0.86 0.70 0.59 0.50 0.44 0.42 0.43 0.46 0.48 0.44 0.40 0.41 0.42 0.38", "LAK, whole hole": "0.00 0.00 0.00 0.00 0.02 0.06 0.14 0.28 0.50 0.67 0.75 0.88 0.90 0.82 0.77 0.66 0.56 0.49 0.45 0.46 0.51 0.57 0.62 0.62 0.59 0.63 0.67 0.63 0.53 0.46 0.44 0.39 0.36 0.35 0.36 0.38 0.37 0.34 0.33 0.35 0.36"}, "peaks_in_eV_(and_Mb)": {"r²SCAN, whole hole": "533.9 (0.94), 541.0 (0.72), 545.8 (0.40)", "r²SCAN, half a hole": "534.3 (1.05), 541.1 (0.93), 545.4 (0.48)", "LAK, whole hole": "533.8 (0.92), 539.2 (0.63), 541.0 (0.67), 545.6 (0.38)"}, "edge_eV": {"r²SCAN, whole hole": 531.51, "r²SCAN, half a hole": 531.5, "LAK, whole hole": 531.42}, "mean_energy_eV": {"r²SCAN, whole hole": 538.66, "r²SCAN, half a hole": 538.88, "LAK, whole hole": 538.58}}, "absorption_with_the_defect": {"cross-section_in_Mb_at_every_0.5_eV_from_528_eV": {"r²SCAN, whole hole": "0.00 0.00 0.00 0.00 0.00 0.00 0.00 0.01 0.03 0.08 0.20 0.40 0.53 0.60 0.80 0.88 0.79 0.78 0.74 0.69 0.62 0.57 0.64 0.87 1.28 1.46 1.23 0.93 0.77 0.67 0.57 0.47 0.37 0.32 0.28 0.25 0.24 0.27 0.32 0.35 0.36", "r²SCAN, half a hole": "0.00 0.00 0.00 0.00 0.00 0.00 0.00 0.02 0.05 0.11 0.20 0.34 0.43 0.45 0.59 0.80 0.90 0.94 0.92 0.80 0.62 0.52 0.48 0.49 0.63 0.94 1.18 1.28 1.43 1.44 1.23 0.88 0.60 0.46 0.39 0.33 0.32 0.35 0.38 0.40 0.39", "LAK, whole hole": "0.00 0.00 0.00 0.00 0.00 0.00 0.00 0.01 0.03 0.08 0.19 0.39 0.53 0.60 0.79 0.87 0.80 0.78 0.73 0.68 0.62 0.57 0.61 0.82 1.27 1.46 1.17 0.88 0.73 0.64 0.57 0.48 0.38 0.33 0.30 0.26 0.24 0.26 0.31 0.34 0.35"}, "peaks_in_eV_(and_Mb)": {"r²SCAN, whole hole": "535.4 (0.88), 540.4 (1.46)", "r²SCAN, half a hole": "536.6 (0.94), 542.3 (1.47)", "LAK, whole hole": "535.4 (0.88), 540.4 (1.47)"}, "edge_eV": {"r²SCAN, whole hole": 533.15, "r²SCAN, half a hole": 533.18, "LAK, whole hole": 533.17}, "mean_energy_eV": {"r²SCAN, whole hole": 539.63, "r²SCAN, half a hole": 540.26, "LAK, whole hole": 539.63}}, "change_from_the_perfect_film_eV": {"edge": {"r²SCAN, whole hole": 1.64, "r²SCAN, half a hole": 1.68, "LAK, whole hole": 1.75}, "mean energy": {"r²SCAN, whole hole": 0.97, "r²SCAN, half a hole": 1.38, "LAK, whole hole": 1.05}}, "run_times": ["r²SCAN ground state, with core levels and field gradients, in VASP, 2 runs (168 to 169 atoms): 577 to 634 s each on 16 vCPUs (AMD EPYC).", "r²SCAN single point with a core hole, and its absorption at that density, in VASP, 2 runs (168 to 169 atoms): 1,731 to 1,987 s each on 16 vCPUs (AMD EPYC, Intel Xeon).", "r²SCAN single point with half a core hole, and its absorption at that density, in VASP, 2 runs (168 to 169 atoms): 1,935 to 3,099 s each on 16 vCPUs (AMD EPYC, Intel Xeon).", "LAK single point with a core hole, and its absorption at that density, in VASP, 2 runs (168 to 169 atoms): 1,889 to 3,136 s each on 16 vCPUs (Intel Xeon).", "LAK ground state, with core levels and field gradients, in VASP, 2 runs (168 to 169 atoms): 547 to 867 s each on 16 vCPUs (AMD EPYC, Intel Xeon)."]}